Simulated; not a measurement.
{"capacitor": "A film of polar (Pca2₁) Hf₀.₅Zr₀.₅O₂ (001), 8 cation planes thick, at the polar bulk's lattice, between Mo(110) electrodes, with Ta in place of all the outermost cations and 1/2 O added for each outermost cation at the top face", "model": "It's a periodic stack at 0 K, which starts as one domain with abrupt, coherent interfaces, though the search may move their outermost anions. One slab of the electrode joins the film's top to the next image's bottom, which shorts the capacitor. The cell's area is 79.2 Å², each plane has 6 of the film's cations, and the electrodes are strained onto it. The alloy is one ordered arrangement, with the same composition in every layer, so its gap can differ from a random alloy's. Unless a change is named, the film starts stoichiometric, with each face ending in half of a plane of O, one for each outermost cation. Polarisation is counted from the cubic fluorite's, with every O kept between its two planes of cations.", "method": "Plane-wave PAW DFT in VASP 6.6.1 at 520 eV, with 2 irreducible k-points, Gaussian smearing of 0.15 eV and no spin. For each face the learned potential PET-MAD proposed structures, from a basin-hopping search of the registry and the outermost atoms' places, at one orientation of the electrode. Where it found several low ones, they were ranked by three DFT steps each, in a film of 6 cation planes whose middle was held as in the bulk. The whole stack's atoms and its third cell vector were then relaxed in r²SCAN+rVV10, with PET-MAD proposing the steps. Every other method is a single point on that structure. A barrier is the distance from the Fermi level to the film's band edge, extrapolated to its outermost cations along the straight line of the electrostatic potential at its middle's atoms, whose slope is the field. In a polar (001) fluorite that line is fitted with a tail from each face, which falls to 31% a plane, so its field is the one that the middle would have without the faces' distortions. r²SCAN+rVV10's edges are those of a crystal that repeats the film's middle, on a Γ-centred mesh and without spin–orbit coupling. Each other method's edges are those, moved by its difference from r²SCAN+rVV10 in the bulk. r²SCAN+rVV10, PBEsol, LDA and RPBE, whose gaps are too small, are each self-consistent in the whole stack, as is TASK, whose gap is wider. The values with HSE06's edges keep r²SCAN+rVV10's potential and Fermi level in the stack. The polarisation is the Berry phase of the crystal that repeats the middle, and the displacement field adds the electrons' response to the film's field, by PBEsol's optical permittivity. A layer's offset is null where it lacks a fifth or more of the bulk's anions. A contact is a pair within 1.2 times the sum of its covalent radii, and isn't a bond where anions lie between two metals.", "known_errors": "These ideal interfaces miss our marks against measured ones, which are rough, oxidised and full of defects. Our 52 barriers with HSE06's edges are a mean of 0.6 eV (28%) off, counting three that we couldn't calculate as wholly wrong, and their changes between electrodes 0.47 eV (94%), with 71% of signs right. In GaN the Fermi level always came out too near the valence band, by up to 1.2 eV. In our own tests, HSE06 in the whole stack differed from its edges alone by a mean of 0.15 eV, and by up to 0.7 (25%). An electrode twice as thick moved two stacks' barriers by up to 0.07 eV (3%), and Quantum ESPRESSO matched VASP's PBEsol barriers to a mean of 0.01 eV (under 1%). The barriers' changes on switching also miss our mark. Eight are a mean of 0.7 eV (130%) from measured ones, which is worse than guessing no change. SrRuO₃'s screening length on BaTiO₃ is 2.1 and 3.4 times two measured ones. An electrode twice as thick moved two stacks' changes by 0.05 eV (14 and 10%). The four built-in voltages that we checked against measurements were a mean of 1.3 V (about 190%) off, and two had the wrong sign. These energies have no measured values to be checked against. Faces of nearly the same energy can have very different barriers, and the search can miss a lower one. Between HfO₂, Hf₀.₅Zr₀.₅O₂ and ZrO₂ on one electrode, beyond the usual shift between those films, 30% of the barriers differed by over 0.25 eV (14% of their mean), and the worst by 2.5 eV, which can reverse the change on switching. So such a difference may come from the face that was found, and not from the film or electrode.", "numerical_checks": {"polarised_upwards": "The relaxation took 6 DFT points, and left a largest force of 0.019 eV/Å. With the faces' tails fitted, r²SCAN+rVV10's voltage across the film, as the top's barrier less the bottom's, is -0.22 V, where a plain line gives -0.40. A single point with spin ended with no moment over 0.05 µB. A finer k-mesh moves PBEsol's barriers by up to 0.017 eV (0.4% of its gap), and the voltage across the film from -0.189 to -0.198 V (by 5%).", "polarised_downwards": "The relaxation took 16 DFT points, and left a largest force of 0.026 eV/Å. With the faces' tails fitted, r²SCAN+rVV10's voltage across the film, as the top's barrier less the bottom's, is 0.65 V, where a plain line gives 0.55. A single point with spin ended with no moment over 0.05 µB. A finer k-mesh moves PBEsol's barriers by up to 0.015 eV (0.4% of its gap), and the voltage across the film from 0.608 to 0.587 V (by 4%)."}, "the_film's_bulk": {"lattice": "stress-free", "atoms_in_its_cell": 12, "that_cell's_r²SCAN+rVV10_edges_A": [5.245, 5.035, 5.057], "angles_deg": [90.0, 90.0, 90.0], "gaps_eV": {"r²SCAN+rVV10": 4.59, "PBEsol": 4.03, "LDA": 3.97, "RPBE": 4.14, "TASK": 5.33, "HSE06": 5.75}, "the_polar_phase's_r²SCAN+rVV10_polarisation_across_the_film_uC_per_cm2": 54.7, "its_PBEsol_optical_permittivity": 5.22}, "the_electrodes": {"crystal": "bcc Mo", "face": "Mo(110)", "r²SCAN+rVV10_bulk_a_b_c_A": [3.14, 3.14, 3.14], "principal_strains_to_fit_the_film_percent": [2.6, 0.7], "atomic_planes": 5, "atoms_in_its_first_plane": {"Mo": 11}}, "on_switching": {"about": "Each polarity has its own lowest interfaces, so these include any change in their bonding or registry, which a real electrode may not follow. The effective screening length is ε₀ times the barrier's change over the displacement field's, and is negative where that bonding outweighs the imperfect screening.", "the_bottom_electrode": {"electron_barrier_with_the_polarisation_pointing_away_less_towards_it_eV": {"r²SCAN+rVV10": 0.1, "PBEsol": 0.09, "LDA": 0.1, "RPBE": 0.09, "TASK": 0.1, "the_methods_agree_in_sign": "yes", "PBEsol_on_a_finer_k-mesh": 0.1}, "r²SCAN+rVV10_effective_screening_length_A": 0.009}, "the_top_electrode": {"electron_barrier_with_the_polarisation_pointing_away_less_towards_it_eV": {"r²SCAN+rVV10": 0.77, "PBEsol": 0.7, "LDA": 0.69, "RPBE": 0.72, "TASK": 0.81, "the_methods_agree_in_sign": "yes", "PBEsol_on_a_finer_k-mesh": 0.69}, "r²SCAN+rVV10_effective_screening_length_A": 0.069}, "built-in_voltage_as_the_top's_electron_barrier_less_the_bottom's_interpolated_to_no_displacement_field_V": {"r²SCAN+rVV10": 0.23, "PBEsol": 0.23, "LDA": 0.26, "RPBE": 0.21, "TASK": 0.26, "the_methods_agree_in_sign": "yes"}, "mean_of_the_two_electron_barriers_upwards_less_downwards_eV": {"r²SCAN+rVV10": -0.34, "PBEsol": -0.3, "LDA": -0.3, "RPBE": -0.32, "TASK": -0.36, "the_methods_agree_in_sign": "yes"}, "energy_polarised_upwards_less_downwards_J_per_m2": {"r²SCAN+rVV10": -0.48, "PBEsol": -0.44, "LDA": -0.5, "RPBE": -0.28, "the_methods_agree_in_sign": "yes", "PBEsol_on_a_finer_k-mesh": -0.46}, "r²SCAN+rVV10_voltage_on_the_top_electrode_that_would_make_both_equally_stable_to_first_order_V": 0.49}, "what_the_change_does": {"about": "These are against the same capacitor with no change. The changed face was searched afresh, so they include any change in its reconstruction or registry, which can outweigh a small change's own effect.", "without_the_change": "It stays polar, with 98% of the bulk's polarisation across its middle.", "polarised_upwards": {"outcome": "It stays polar, with 96% of the bulk's polarisation across its middle.", "shift_of_the_top's_electron_barrier_eV": {"r²SCAN+rVV10": -0.14, "PBEsol": -0.12, "LDA": -0.09, "RPBE": -0.15, "TASK": -0.13, "the_methods_agree_in_sign": "yes"}}, "polarised_downwards": {"outcome": "It stays polar, with 89% of the bulk's polarisation across its middle.", "shift_of_the_top's_electron_barrier_eV": {"r²SCAN+rVV10": 0.56, "PBEsol": 0.51, "LDA": 0.54, "RPBE": 0.51, "TASK": 0.6, "the_methods_agree_in_sign": "yes"}}}, "polarised_upwards": {"outcome": "It stays polar, with 96% of the bulk's polarisation across its middle.", "between_the_outermost_cation_planes_A": 17.66, "barriers_at_the_bottom_and_top_eV": {"HSE06's edges on r²SCAN+rVV10's line-up": {"for_electrons": [2.0, 1.78], "for_holes": [3.77, 3.99]}, "r²SCAN+rVV10": {"for_electrons": [1.58, 1.35], "for_holes": [3.03, 3.25]}, "PBEsol": {"for_electrons": [1.33, 1.14], "for_holes": [2.71, 2.9]}, "LDA": {"for_electrons": [1.27, 1.11], "for_holes": [2.72, 2.87]}, "RPBE": {"for_electrons": [1.39, 1.18], "for_holes": [2.77, 2.98]}, "TASK": {"for_electrons": [1.89, 1.67], "for_holes": [3.45, 3.66]}, "PBEsol_on_a_finer_k-mesh": {"for_electrons": [1.34, 1.15], "for_holes": [2.7, 2.89]}}, "upward_field_in_the_film_MV_per_cm": {"r²SCAN+rVV10": -1.3, "PBEsol": -1.1, "LDA": -0.9, "RPBE": -1.2, "TASK": -1.2}, "r²SCAN+rVV10_in_the_middle": {"upward_polarisation_of_its_structure_at_no_field_uC_per_cm2": 52.4, "upward_displacement_field_uC_per_cm2": 51.8, "strain_across_the_film_percent": 0.0}, "r²SCAN+rVV10_cation_planes_from_the_bottom": {"height_A": [0.0, 2.5, 5.04, 7.57, 10.1, 12.63, 15.14, 17.66], "cations'_offset_above_their_layer's_anions_A": [null, 0.26, 0.28, 0.28, 0.28, 0.29, 0.29, 0.43], "that_offset_in_the_bulk_A": [0.29, 0.29, 0.29, 0.29, 0.29, 0.29, 0.29, 0.29], "states_at_the_Fermi_level_per_eV_and_cation": [0.088, 0.0056, 0.00028, 2.7e-05, 7.9e-05, 0.00084, 0.013, 0.24], "cations'_mean_Bader_charge_e": [2.44, 2.67, 2.67, 2.67, 2.67, 2.67, 2.66, 2.42]}, "r²SCAN+rVV10_interfaces": {"bottom": {"outermost_cations_to_the_electrode's_first_plane_A": 2.78, "that_plane's_buckling_A": 0.27, "outermost_non-metals'_heights_beyond_those_cations_A": {"O": [1.13, 1.18, 1.2, 1.34, 1.34, 1.48]}, "contacts_from_the_film_to_the_electrode": [{"pair": "O–Mo", "per_nm2": 18.9, "shortest_and_mean_A": [2.07, 2.19]}, {"pair": "Hf–Mo", "per_nm2": 12.6, "shortest_and_mean_A": [2.94, 3.41]}, {"pair": "Zr–Mo", "per_nm2": 13.9, "shortest_and_mean_A": [2.94, 3.4]}], "Bader_charge_of_the_electrode's_nearer_half_e_per_nm2": 3.02, "outermost_non-metals'_mean_Bader_charges_e": {"O": -1.25}, "search": "PET-MAD relaxed 192 structures, and DFT tried 4. In J/m² over the chosen one they had 0.00, 0.04, 0.14, 0.15 in r²SCAN+rVV10, roughly, and 0.00, 0.05, 0.10, 0.11 on PET-MAD."}, "top": {"outermost_cations_to_the_electrode's_first_plane_A": 2.52, "that_plane's_buckling_A": 0.38, "outermost_non-metals'_heights_beyond_those_cations_A": {"O": [0.2, 0.23, 0.35, 0.42, 0.46, 0.67, 0.81, 0.96, 1.01]}, "contacts_from_the_film_to_the_electrode": [{"pair": "O–Mo", "per_nm2": 17.7, "shortest_and_mean_A": [2.1, 2.24]}, {"pair": "Ta–Mo", "per_nm2": 27.8, "shortest_and_mean_A": [2.7, 3.2]}], "Bader_charge_of_the_electrode's_nearer_half_e_per_nm2": 2.94, "outermost_non-metals'_mean_Bader_charges_e": {"O": -1.21}, "search": "PET-MAD relaxed 192 structures, and DFT tried 4. In J/m² over the chosen one they had 0.00, 0.10, 0.13, 0.19 in r²SCAN+rVV10, roughly, and 0.00, 0.08, 0.11, 0.12 on PET-MAD."}}, "r²SCAN+rVV10_structure": {"formula": "O99Hf21Zr21Ta6Mo55", "cell_A": [[5.245, 0.0, 0.0], [0.005, 15.105, 0.0], [-2.156, 4.345, 31.636]], "only_these_atoms_are_printed": "those from 0.7 Å inside the outermost cations' planes to 3.7 Å outside", "atoms_x_y_z_A": "Mo 3.42 13.15 -2.93; Mo 0.68 14.68 -2.92; Mo 2.11 6.35 -2.89; Mo 4.92 5.02 -2.84; Mo 3.88 10.60 -2.83; Mo 2.43 3.53 -2.74; Mo 0.97 11.86 -2.71; Mo 1.53 9.33 -2.70; Mo 2.99 0.80 -2.69; Mo 4.37 7.66 -2.67; Mo 5.19 2.12 -2.66; O 1.34 4.99 -1.48; O 4.14 3.71 -1.34; O 3.39 9.17 -1.34; O 0.72 13.45 -1.20; O 3.32 14.31 -1.18; O 0.64 8.33 -1.13; Hf 5.07 14.98 -0.05; Zr 2.45 7.65 -0.03; Zr 2.43 12.70 -0.03; Hf 5.08 10.00 -0.01; Zr 2.59 2.53 0.02; Hf 5.13 5.00 0.09; O 0.81 1.58 0.63; O 3.42 5.98 0.68; Ta 2.93 4.98 17.55; Ta 0.20 7.66 17.62; Ta 0.32 2.66 17.63; Ta 2.84 10.02 17.64; Ta 0.25 12.71 17.73; Ta 2.97 14.94 17.79; O 2.00 11.76 17.86; O 4.65 10.93 17.89; O 1.34 6.12 18.01; O 4.16 1.35 18.08; O 3.80 6.65 18.12; O 1.49 1.13 18.33; O 4.70 4.31 18.47; O 1.98 3.57 18.62; O 1.44 8.87 18.67; Mo 2.13 12.18 20.00; Mo 0.89 5.39 20.02; Mo 4.94 10.84 20.09; Mo 1.61 14.86 20.11; Mo 4.47 13.54 20.13; Mo 3.31 6.61 20.23; Mo 4.14 1.12 20.24; Mo 1.39 2.36 20.25; Mo 3.74 3.81 20.27; Mo 2.78 9.32 20.30; Mo 0.43 7.98 20.38"}}, "polarised_downwards": {"outcome": "It stays polar, with 89% of the bulk's polarisation across its middle.", "between_the_outermost_cation_planes_A": 17.89, "barriers_at_the_bottom_and_top_eV": {"HSE06's edges on r²SCAN+rVV10's line-up": {"for_electrons": [1.9, 2.55], "for_holes": [3.88, 3.23]}, "r²SCAN+rVV10": {"for_electrons": [1.48, 2.13], "for_holes": [3.15, 2.5]}, "PBEsol": {"for_electrons": [1.23, 1.84], "for_holes": [2.83, 2.22]}, "LDA": {"for_electrons": [1.17, 1.81], "for_holes": [2.83, 2.2]}, "RPBE": {"for_electrons": [1.3, 1.9], "for_holes": [2.87, 2.27]}, "TASK": {"for_electrons": [1.79, 2.49], "for_holes": [3.57, 2.87]}, "PBEsol_on_a_finer_k-mesh": {"for_electrons": [1.25, 1.83], "for_holes": [2.81, 2.23]}}, "upward_field_in_the_film_MV_per_cm": {"r²SCAN+rVV10": 3.6, "PBEsol": 3.4, "LDA": 3.5, "RPBE": 3.3, "TASK": 3.9}, "r²SCAN+rVV10_in_the_middle": {"upward_polarisation_of_its_structure_at_no_field_uC_per_cm2": -48.7, "upward_displacement_field_uC_per_cm2": -47.0, "strain_across_the_film_percent": 0.0}, "r²SCAN+rVV10_cation_planes_from_the_bottom": {"height_A": [0.0, 2.48, 5.0, 7.53, 10.06, 12.6, 15.13, 17.89], "cations'_offset_above_their_layer's_anions_A": [null, -0.27, -0.27, -0.27, -0.26, -0.25, -0.24, 0.07], "that_offset_in_the_bulk_A": [-0.29, -0.29, -0.29, -0.29, -0.29, -0.29, -0.29, -0.29], "states_at_the_Fermi_level_per_eV_and_cation": [0.14, 0.0063, 0.00052, 3.6e-05, 1.9e-05, 0.00023, 0.0055, 0.13], "nearest_phase_of_each_pair_of_neighbouring_layers": ["polar downwards", "polar downwards", "polar downwards", "polar downwards", "polar downwards", "polar downwards", "polar downwards, but distorted"], "cations'_mean_Bader_charge_e": [2.27, 2.66, 2.67, 2.67, 2.67, 2.67, 2.68, 2.58]}, "r²SCAN+rVV10_interfaces": {"bottom": {"outermost_cations_to_the_electrode's_first_plane_A": 2.56, "that_plane's_buckling_A": 0.37, "outermost_non-metals'_heights_beyond_those_cations_A": {"O": [0.28, 0.28, 0.5, 0.85, 0.86, 1.23]}, "contacts_from_the_film_to_the_electrode": [{"pair": "O–Mo", "per_nm2": 12.6, "shortest_and_mean_A": [2.09, 2.19]}, {"pair": "Zr–Mo", "per_nm2": 13.9, "shortest_and_mean_A": [2.79, 3.17]}, {"pair": "Hf–Mo", "per_nm2": 13.9, "shortest_and_mean_A": [2.81, 3.27]}], "the_film_is_reconstructed_here": "Its atoms under the outermost cations lie up to 0.9 Å from the bulk's sites.", "Bader_charge_of_the_electrode's_nearer_half_e_per_nm2": 0.54, "outermost_non-metals'_mean_Bader_charges_e": {"O": -1.25}, "search": "PET-MAD relaxed 192 structures, and DFT tried 4. In J/m² over the chosen one they had 0.17, 0.00, 0.04, 0.03 in r²SCAN+rVV10, roughly, and -0.03, 0.00, 0.01, 0.01 on PET-MAD."}, "top": {"outermost_cations_to_the_electrode's_first_plane_A": 2.76, "that_plane's_buckling_A": 0.36, "outermost_non-metals'_heights_beyond_those_cations_A": {"O": [0.68, 0.88, 0.93, 0.94, 1.05, 1.06, 1.12, 1.16, 1.4]}, "contacts_from_the_film_to_the_electrode": [{"pair": "O–Mo", "per_nm2": 21.5, "shortest_and_mean_A": [2.04, 2.18]}, {"pair": "Ta–Mo", "per_nm2": 22.7, "shortest_and_mean_A": [2.65, 3.27]}], "the_film_is_reconstructed_here": "Its outermost cations lie up to 1.2 Å from the bulk's sites, and its atoms under the outermost cations lie up to 0.7 Å from the bulk's sites.", "Bader_charge_of_the_electrode's_nearer_half_e_per_nm2": 4.69, "outermost_non-metals'_mean_Bader_charges_e": {"O": -1.2}, "search": "PET-MAD relaxed 192 structures, and DFT tried 4. In J/m² over the chosen one they had 0.00, 0.00, 0.02, 0.36 in r²SCAN+rVV10, roughly, and 0.00, 0.03, 0.03, 0.36 on PET-MAD."}}, "r²SCAN+rVV10_structure": {"formula": "O99Ta6Hf21Zr21Mo55", "cell_A": [[5.245, 0.0, 0.0], [0.005, 15.105, 0.0], [1.87, 4.417, 31.888]], "only_these_atoms_are_printed": "those from 0.7 Å inside the outermost cations' planes to 3.7 Å outside", "atoms_x_y_z_A": "Mo 5.13 2.11 -2.72; Mo 2.69 0.65 -2.69; Mo 1.17 8.91 -2.62; Mo 0.83 11.66 -2.60; Mo 3.74 10.27 -2.58; Mo 1.52 6.18 -2.58; Mo 3.86 7.51 -2.57; Mo 2.15 3.38 -2.56; Mo 4.51 4.86 -2.49; Mo 3.09 12.89 -2.41; Mo 0.40 14.49 -2.36; O 4.19 0.93 -1.23; O 3.53 3.60 -0.86; O 3.77 8.84 -0.85; O 1.12 8.97 -0.50; O 3.18 13.19 -0.28; O 0.63 14.33 -0.28; Zr 2.47 5.22 -0.11; Zr 2.46 10.35 -0.10; Hf 5.16 7.48 -0.08; Hf 5.10 12.50 -0.01; Zr 2.54 15.07 0.07; Hf 5.07 2.60 0.23; Ta 0.26 9.98 17.60; Ta 5.07 0.31 17.64; Ta 3.30 12.72 17.77; Ta 2.94 7.82 17.88; Ta 0.53 5.02 18.09; Ta 3.25 3.26 18.35; O 1.66 6.59 18.57; O 4.33 6.49 18.77; O 4.91 11.50 18.82; O 1.55 9.29 18.82; O 4.06 9.15 18.94; O 4.08 1.56 18.95; O 1.19 0.34 19.01; O 4.02 14.13 19.05; O 2.35 11.96 19.29; Mo 4.36 5.07 20.48; Mo 3.79 10.56 20.54; Mo 2.42 1.13 20.55; Mo 4.11 7.77 20.61; Mo 1.98 3.78 20.62; Mo 0.70 12.05 20.64; Mo 0.24 14.59 20.67; Mo 1.65 6.48 20.68; Mo 4.88 2.44 20.72; Mo 3.08 13.33 20.83; Mo 1.26 9.15 20.84"}}, "run_times": ["r²SCAN+rVV10 relaxation of the film's bulk crystal in VASP (12 atoms): 974 s on 32 vCPUs (AMD EPYC).", "r²SCAN+rVV10, PBEsol, LDA, RPBE, TASK band edges of the film's bulk crystal in VASP (12 atoms): 110 s on 32 vCPUs (AMD EPYC).", "HSE06 band edges of the film's bulk crystal in VASP (12 atoms): 2,856 s on 32 vCPUs (AMD EPYC).", "r²SCAN+rVV10 Berry phases and PBEsol optical permittivity of the film's bulk crystal in VASP (12 atoms): 1,084 s on 32 vCPUs (AMD EPYC).", "r²SCAN+rVV10 relaxation of an electrode's bulk crystal in VASP (2 atoms): 164 s on 16 vCPUs (AMD EPYC).", "search for an interface's structure with the learned potential PET-MAD, 4 runs (127 to 130 atoms): 765 to 1,125 s each on 32 vCPUs (AMD EPYC).", "first relaxation of a capacitor with the learned potential PET-MAD, 18 runs (163 to 202 atoms): 17 to 30 s each on 8 vCPUs (AMD EPYC, Intel Xeon).", "r²SCAN+rVV10 relaxation of a capacitor in VASP, with steps from PET-MAD, 19 runs (163 to 202 atoms): 1,518 to 5,478 s each on 32 vCPUs (AMD EPYC, Intel Xeon).", "r²SCAN+rVV10 single point of a capacitor in VASP, with Bader charges by critic2, 3 runs (199 to 202 atoms): 1,384 to 2,092 s each on 32 vCPUs (AMD EPYC, Intel Xeon).", "PBEsol, LDA, RPBE single points of a capacitor in VASP, 3 runs (199 to 202 atoms): 1,688 to 2,089 s each on 32 vCPUs (AMD EPYC).", "PBEsol single point of a capacitor in VASP, 3 runs (199 to 202 atoms): 1,332 to 1,653 s each on 32 vCPUs (AMD EPYC, Intel Xeon).", "r²SCAN+rVV10 single point of a capacitor with spin in VASP, 3 runs (199 to 202 atoms): 2,888 to 4,545 s each on 32 vCPUs (AMD EPYC, Intel Xeon).", "TASK single point of a capacitor in VASP, 3 runs (199 to 202 atoms): 1,212 to 3,344 s each on 32 vCPUs (AMD EPYC, Intel Xeon).", "r²SCAN+rVV10 band edges and Berry phase of a crystal that repeats the film's middle in VASP, 3 runs (12 atoms): 83 to 104 s each on 32 vCPUs (AMD EPYC)."]}